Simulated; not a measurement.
{"formula": "NbCrB2", "space_group": "Amm2", "property": "plasma frequency and Fermi velocity", "method": {"name": "r²SCAN", "program": "The DFT code and BoltzTraP2 26.3.1", "known_error": "In our tests on 28 metals, its plasma frequencies missed the measured ones by 13% in the median and were mostly too high, most of all in the magnets Fe and FeSn, at 1.7 and 2.6 times the measured."}, "notes": ["BoltzTraP2 interpolated the bands from 1869 irreducible k-points. The sums over the Fermi surface are at 300 K, without spin–orbit coupling. The plasma frequency is Drude's, unscreened. All electrons are taken to have one mean free path λ, which isn't calculated. Correlations that make electrons heavier are left out.", "These are the figures of the magnetic order that is given, and can change much with that order.", "The remaining notes are on the crystal's structure and ground state.", "r²SCAN puts the magnetic metals Cr, Fe and Co too low in energy beside many of their compounds, so one that has been made can seem unstable, most of all where that element is among its competing phases."], "caution": "The crystal's structure or ground state is in some doubt; see the notes after the results.", "structure": {"cell": {"a": 3.032, "b": 3.127, "c": 8.344}, "sites": [["Nb", "2a", 0, 0, 0], ["Cr", "2b", 0.5, 0, 0.2909], ["B", "2a", 0, 0, 0.7141], ["B", "2b", 0.5, 0, 0.5988]], "relaxed_in": "r²SCAN", "starting_structure": "a guess, made by putting other elements into another crystal's structure, and relaxing or resizing it with learned potentials"}, "values": {"plasma_frequency_eV": 4.5, "rms_fermi_velocity_1e5_m_per_s": 3.85, "resistivity_times_mean_free_path_1e-16_ohm_m2": 10.5, "lowest_plasma_frequency_eV": 4.02, "highest_plasma_frequency_eV": 4.79, "resistivity_times_mean_free_path_along_best_axis_1e-16_ohm_m2": 8.78, "resistivity_times_mean_free_path_along_worst_axis_1e-16_ohm_m2": 12.9}, "ground_state": {"method": "r²SCAN", "program": "dft", "energy_above_hull_meV_per_atom": 97, "magnetic_order": "antiferromagnetic", "kind_of_order_is_decided_in_this_method": false}, "notes_on_the_results": {"notes": ["The plasma frequency is 4.79 eV along a, 4.64 along c and 4.02 along b, with a root mean square of 4.50. On their own k-mesh, these sums have 0.52 states per eV and atom at the Fermi level.", "The resistivity times λ is 8.78 × 10⁻¹⁶ Ω m² along a, 10.5 along c and 12.9 along b, with a harmonic mean of 10.5.", "The remaining notes are on the crystal's structure and ground state.", "The magnetic order is undecided, since the lowest states are too close to rank with confidence. DFT often gives a metal weak moments that the real one lacks, so this one's may not be real."]}, "run_times": {"this_property": ["r²SCAN single point with band energies, 6 runs (8 atoms, 2,688 k-points, spin-polarised): from 96 s (bands at 934 k-points) to 2.5 min (bands at 320 k-points) on 16 vCPUs (Intel Xeon), summing to 13 min.", "BoltzTraP2, band interpolation and Boltzmann transport, 3 runs (8 atoms, 12 bands): from 7 s (270 irreducible k-points) to 18 s (1,869 irreducible k-points) on 4 vCPUs (AMD EPYC), summing to 34 s.", "Together these used 3.5 vCPU-hours."]}}